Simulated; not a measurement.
{"formula": "Zr2Fe2Ni5", "space_group": "C2/m", "property": "magnetic moments under pressure", "method": {"name": "r²SCAN, from cells of slightly less and more volume with the shape and atoms relaxed, at 0 K", "program": "dft", "known_error": "In our tests of r²SCAN on three strongly magnetic metals, the net moment's fall with pressure was within 12% of the measured one in two of them, but three times too small in YFe₂, and in 29 crystals whose d ln m/d ln V was 1 or more, another meta-GGA found no magnetic order in half, and typically differed by a factor of two in the rest."}, "notes": ["The remaining notes are on the crystal's structure and ground state.", "r²SCAN puts the magnetic metals Cr, Fe and Co too low in energy beside many of their compounds, so one that has been made can seem unstable, most of all where that element is among its competing phases.", "r²SCAN can give a metal moments that are too large, or that the real one lacks, and can choose the wrong order."], "structure": {"cell": {"a": 4.642, "b": 8.381, "c": 6.357, "beta": 107.63}, "sites": [["Zr", "4i", 0.3782, 0, 0.722], ["Fe", "4e", 0.25, 0.25, 0], ["Ni", "2a", 0, 0, 0], ["Ni", "8j", 0.1421, 0.1662, 0.3432]], "relaxed_in": "r²SCAN", "starting_structure": "a calculated one, made by putting other elements into a structure from the Materials Project or the Crystallography Open Database and relaxing it with the learned potential PET-OMat"}, "values": {"log_moment_slope_with_log_volume": 1.09, "hydrostatic_bulk_modulus_GPa": 174}, "ground_state": {"method": "r²SCAN", "program": "dft", "energy_above_hull_meV_per_atom": 36, "magnetic_order": "ferromagnetic"}, "notes_on_the_results": {"notes": ["With 2% less and more volume (steps of 0.02 in ln V), and the shape and atoms relaxed, in the same magnetic order, the pressure changes by +3.65 and −3.33 GPa, which is a bulk modulus of 174 GPa. Each 1% of volume changes a by 0.34%, b by 0.33% and c by 0.35%, and the angles too.", "The integral of the spin density's size, which is 0.97 μB per atom, changes by −2.20% when squeezed and by +2.18% when stretched, so d ln m/d ln V is 1.09. The net moment changes by −0.082 and +0.078 μB per formula unit."]}, "run_times": {"this_property": ["r²SCAN relaxation in a fixed cell, 9 runs (9 atoms, 756 k-points, spin-polarised): from 16 s (2 steps) to 71 s (4 steps) on 16 vCPUs, summing to 5.7 min."]}}